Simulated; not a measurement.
{"formula": "Na2CePuS4", "space_group": "P2/m", "property": "effective masses", "method": {"name": "r²SCAN without spin–orbit coupling or phonons, as the bare bands' conductivity masses, averaged over each edge's carriers at 300 K", "program": "The DFT code and BoltzTraP2 26.3.1"}, "notes": ["A carrier's mass is the harmonic mean over directions.", "The distance to the next band is the least at one k-point, among the states within 0.1 eV of the edge.", "The masses are averaged over magnetic domains.", "The moments are held in their order, which a real crystal may have lost at 300 K. Another order, even of nearly the same energy, can halve or double a heavy mass.", "Values are capped at 50 mₑ. A heavier mass is only rough, and the interpolation's noise can make it far too light.", "In reality an actinide's 5f bands are much changed by spin–orbit coupling and by correlation, which are left out, so the figures for any edge that is made of them are only a rough guide.", "The remaining notes are on the crystal's structure and ground state.", "r²SCAN leaves the 4f electron of trivalent Ce at the Fermi level, which can make an insulator a metal. A partly filled 4f shell has several states in r²SCAN, and a calculation can end in one that is up to 0.1 eV per atom above the lowest.", "A partly filled 5f shell has several states in r²SCAN, and a calculation can end in one that is up to 0.1 eV per atom above the lowest, with another gap and another ranking of the magnetic orders.", "r²SCAN puts the filled 5f levels of plutonium too high and the empty ones too low, so the real gap may be much wider than r²SCAN's.", "r²SCAN can choose the wrong magnetic order, or give one to a crystal that really has none."], "caution": "Some of these results are doubtful; see the notes after them.", "values": {"electron_mass_mₑ": 18, "electron_masses_by_direction_mₑ": {"at 11° from c": 13, "along b": 16, "at 11° from the normal to the bc plane": 34}, "electron_density_of_states_mass_mₑ": 14, "effective_density_of_conduction_states_at_300_K_per_cm3": 1.3e+21, "distance_to_the_next_conduction_band_of_its_spin_eV": 0.05, "hole_mass_mₑ": "over 50", "hole_masses_by_direction_mₑ": {"along b": "over 50", "along c": "over 50", "normal to the bc plane": "over 50"}, "hole_density_of_states_mass_mₑ": 28, "effective_density_of_valence_states_at_300_K_per_cm3": 3.7e+21, "distance_to_the_next_valence_band_of_its_spin_eV": 0.61}, "structure": {"cell": {"a": 7.01, "b": 4.123, "c": 7.172, "beta": 109.87}, "sites": [["Na", "1a", 0, 0, 0], ["Na", "1f", 0, 0.5, 0.5], ["Ce", "1e", 0.5, 0.5, 0], ["Pu", "1g", 0.5, 0, 0.5], ["S", "2m", 0.2659, 0, 0.7519], ["S", "2n", 0.2685, 0.5, 0.2599]], "relaxed_in": "r²SCAN", "starting_structure": "a calculated one from the Alexandria database"}, "ground_state": {"method": "r²SCAN", "program": "dft", "energy_above_hull_meV_per_atom": 1, "magnetic_order": "antiferromagnetic"}, "notes_on_the_results": {"notes": ["Holes: 550 mₑ along b, 700 along c and 6900 normal to the bc plane, with a harmonic mean of 890. Their density-of-states mass, with all bands and valleys, is 27.8 mₑ. At the edge's own wavevector, the next band of its spin lies 0.61 eV lower. Among the states within 0.1 eV of the edge, that vertical distance is no smaller.", "The gap of these bands, 0.37 eV, is well under HSE06's, 2.70, so their edges may be other states than the real ones, or have other shapes.", "The conduction band may be cerium's 4f, which r²SCAN misplaces.", "The magnetic cell is twice as large as the crystal's primitive cell. That folds the bands, so the next band can be the same one, brought from another wavevector.", "The remaining notes are on the crystal's structure and ground state.", "The ground state's moments on plutonium are the spins alone, without the orbital moments that spin–orbit coupling brings. The real moments on plutonium, and their order, may be quite different, or they may vanish."], "on_the_method": {"known_error": "We have no test on magnets or on bands as narrow as its electrons' and holes', whose masses depend strongly on the functional, and whose real carriers often hop as small polarons."}}, "run_times": {"this_property": ["r²SCAN single point with band energies, 5 runs (16 atoms, 120 k-points, spin-polarised): from 2.8 min (bands at 63 k-points) to 5.5 min (bands at 320 k-points) on 16 vCPUs (Intel Xeon), summing to 22 min.", "BoltzTraP2, band interpolation and Boltzmann transport (16 atoms, 6 bands, 327 irreducible k-points): 4 s on 4 vCPUs (AMD EPYC).", "Together these used 5.9 vCPU-hours."]}}